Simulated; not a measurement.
{"formula": "BaLa2In2S7", "space_group": "Pbam", "property": "relaxed structure and ground state", "method": {"name": "PBE", "program": "VASP 6.6.1", "in_general": "The crystal is relaxed with density functional theory in VASP, a plane-wave PAW code, using PBE, a GGA functional, with spin. DFT starts from a learned potential's guess (PET-MAD or PET-OMat) where that lies near the starting structure, and from the starting structure too where the guess goes far. A few collinear magnetic orders are tried wherever a moment survives, and the relaxation keeps the starting symmetry unless such an order lowers it. All this is at 0 K, for perfectly ordered crystals, without zero-point energy, spin–orbit coupling, a Hubbard U or long-range dispersion forces. VASP gives the energies, forces and stresses, and our own optimiser moves the atoms and the cell, with the stress corrected for the finite cutoff."}, "structure": {"cell": {"a": 11.718, "b": 12.54, "c": 4.094}, "sites": [["Ba", "2a", 0, 0, 0], ["La", "4g", 0.1192, 0.3556, 0], ["In", "4h", 0.2089, 0.622, 0.5], ["S", "2d", 0, 0.5, 0.5], ["S", "4g", 0.1391, 0.7162, 0], ["S", "4h", 0.0851, 0.1951, 0.5], ["S", "4h", 0.2138, 0.9372, 0.5]], "relaxed_in": "PBE", "starting_structure": "a calculated one from the Open Quantum Materials Database", "before_relaxation": {"space_group": "Pbam", "cell": {"a": 11.69, "b": 12.489, "c": 4.09}, "sites": [["Ba", "2a", 0, 0, 0], ["La", "4g", 0.1188, 0.3562, 0], ["In", "4h", 0.2098, 0.622, 0.5], ["S", "2d", 0, 0.5, 0.5], ["S", "4g", 0.1402, 0.7166, 0], ["S", "4h", 0.0841, 0.1959, 0.5], ["S", "4h", 0.2139, 0.9366, 0.5]]}}, "values": {"volume_Å3_per_atom": 25.07, "density_g_per_cm3": 4.8, "formation_energy_eV_per_atom": -1.55, "band_gap_eV": 1.32, "least_direct_gap_eV": 1.32, "magnetic_order": "none"}, "notes_on_the_results": {"notes": ["Relaxed BaLa₂In₂S₇: space group Pbam, 24 atoms in the primitive cell, 25.07 Å³ per atom, 4.80 g/cm³", "Neighbours: Ba has 10 S (4 at 3.33, 4 at 3.34 and 2 at 3.92 Å). La has 8 S at 2.90 to 3.33 Å. In has 5 S at 2.49 to 2.89 Å. S1 has 2 In at 2.89 Å and 4 La at 3.07 Å. S2 has 2 In at 2.50 Å (110° apart), 2 La at 3.16 and 3.33 Å and 1 Ba at 3.92 Å. S3 and S4 have 1 In at 2.49 to 2.58 Å, 2 La at 2.90 to 3.01 Å and 2 Ba at 3.33 to 3.34 Å.", "Formation energy: −1.550 eV per atom, from bcc Ba (space group Im-3m), double hcp La (space group P6_3/mmc), tetragonal In (space group I4/mmm) and orthorhombic S₈ (space group Fddd).", "Magnetism: no moments survive from a start with parallel spins.", "Band gap (PBE): 1.32 eV, direct, at Γ."]}, "run_times": {"this_calculation": ["The learned potential PET-MAD, first guess at the structure, which DFT may not use (24 atoms): 12 s on 4 vCPUs (AMD EPYC).", "VASP, PBE single point, 2 runs (24 atoms): 3.8 min (40 k-points) and 5.4 min (12 k-points, spin-polarised, light settings) on 32 vCPUs (AMD EPYC).", "The learned potential PET-OMat, finite-difference Hessian to precondition DFT's relaxation (24 atoms): 11 s on 4 vCPUs (AMD EPYC).", "VASP, PBE relaxation (24 atoms, 12 k-points, 2 steps): 4.1 min on 32 vCPUs (AMD EPYC).", "VASP, PBE single point with band energies (24 atoms, 20 k-points, bands at 58 k-points): 18 min on 32 vCPUs (AMD EPYC).", "Together these used 17 vCPU-hours."]}}